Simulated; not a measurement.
{"series": "Core levels after adsorption of InMe3 on monoclinic HfO₂(-111)", "what_changes": "how the surface is ended", "about": "These values are gathered from the members' own records, and the series may have further members that aren't given here. A pair of members is compared in the methods that have both. The methods disagree on it if two put it in opposite orders, each by more than any stated margin, and it's otherwise too close to tell if one is within that margin. Signs are counted likewise. A percentage is null where the mean size is within the margin. Agreement between methods doesn't show that they're right.", "quantities": [{"quantity": "In 3d5/2 binding energy from the clean face's vacuum level, in eV", "methods_and_checks": ["Plane-wave PAW DFT in VASP 6.6.1, as the difference of total energies with and without a core hole, corrected on a surface for the hole's periodic images. Each functional takes the same structure, which r²SCAN+rVV10 in our DFT code relaxed, mostly from a learned potential's proposal. Each element's binding energies are tied to one measured line, so the functionals' agreement on their size shows little, and it's their changes between members that test them. The runs have a frozen core, and on our test molecules r²SCAN's 2p shifts of Al, Si, P and S were on average 6 to 7% larger than all-electron PySCF's, by up to 0.6 eV, and some metals' were off by as large a share or more. A small shift whose initial- and final-state parts nearly cancel can be off by a larger one. A member with unlike atoms of an element gives the sort that its note names. Unless the quantity names an element, that atom can be of another element from one member to the next, as the one that binds comes first. Outside metals each face has its own zero, its vacuum level, so a change of binding energy between faces includes that of their potentials, and spectra wouldn't show it as it stands. Members can differ in their site and coverage, and their own records have the known errors."], "members": [{"member": "bare monoclinic HfO₂(-111)", "note": "3d5/2 of In in InMe3, bonded to 3 C, and to O of the surface; its sort is unchecked against measurements", "r²SCAN": 449.1, "HSE06": 449.1, "PBEsol": 449.09}, {"member": "fluorinated monoclinic HfO₂(-111), with 18.3 F per nm²", "note": "3d5/2 of In in InMe3, bonded to 2 C, and to F of the surface; its own record has a doubt; its sort is unchecked against measurements", "r²SCAN": 452.19, "HSE06": 452.27, "PBEsol": 452.05}, {"member": "hydroxylated monoclinic HfO₂(-111), with 2.3 terminal OH and 2.3 bridging OH per nm²", "note": "3d5/2 of In in InMe3, bonded to 3 C, and to O of the surface; its sort is unchecked against measurements", "r²SCAN": 449.43, "HSE06": 449.44, "PBEsol": 449.33}], "agreement": {"margin": 0.1, "all methods": {"on_each_member's_sign": {"agree": 3, "disagree": 0}, "on_each_pair's_order": {"agree": 3, "disagree": 0}}, "HSE06 against r²SCAN": {"on_each_member's_sign": {"agree": 3, "disagree": 0}, "on_each_pair's_order": {"agree": 3, "disagree": 0}, "mean_difference": 0.03, "mean_absolute_difference_as_percent_of_the_mean_size": 0.0, "mean_absolute_difference_in_changes_between_members_as_percent_of_their_mean_size": 2.6}, "PBEsol against r²SCAN": {"on_each_member's_sign": {"agree": 3, "disagree": 0}, "on_each_pair's_order": {"agree": 3, "disagree": 0}, "mean_difference": -0.0833, "mean_absolute_difference_as_percent_of_the_mean_size": 0.0, "mean_absolute_difference_in_changes_between_members_as_percent_of_their_mean_size": 4.2}}}, {"quantity": "shift from free InMe3's In bonded to 3 C, in eV", "methods_and_checks": ["Plane-wave PAW DFT in VASP 6.6.1, as the difference of total energies with and without a core hole, corrected on a surface for the hole's periodic images. Each functional takes the same structure, which r²SCAN+rVV10 in our DFT code relaxed, mostly from a learned potential's proposal. Each element's binding energies are tied to one measured line, so the functionals' agreement on their size shows little, and it's their changes between members that test them. The runs have a frozen core, and on our test molecules r²SCAN's 2p shifts of Al, Si, P and S were on average 6 to 7% larger than all-electron PySCF's, by up to 0.6 eV, and some metals' were off by as large a share or more. A small shift whose initial- and final-state parts nearly cancel can be off by a larger one. A member with unlike atoms of an element gives the sort that its note names. Unless the quantity names an element, that atom can be of another element from one member to the next, as the one that binds comes first. Outside metals each face has its own zero, its vacuum level, so a change of binding energy between faces includes that of their potentials, and spectra wouldn't show it as it stands. Members can differ in their site and coverage, and their own records have the known errors."], "members": [{"member": "bare monoclinic HfO₂(-111)", "note": "3d5/2 of In in InMe3, bonded to 3 C, and to O of the surface; counted from free InMe3's In bonded to 3 C; its sort is unchecked against measurements", "r²SCAN": -1.39, "HSE06": -1.4, "PBEsol": -1.42}, {"member": "fluorinated monoclinic HfO₂(-111), with 18.3 F per nm²", "note": "3d5/2 of In in InMe3, bonded to 2 C, and to F of the surface; counted from free InMe3's In bonded to 3 C; its own record has a doubt; its sort is unchecked against measurements", "r²SCAN": 1.7, "HSE06": 1.78, "PBEsol": 1.54}, {"member": "hydroxylated monoclinic HfO₂(-111), with 2.3 terminal OH and 2.3 bridging OH per nm²", "note": "3d5/2 of In in InMe3, bonded to 3 C, and to O of the surface; counted from free InMe3's In bonded to 3 C; its sort is unchecked against measurements", "r²SCAN": -1.06, "HSE06": -1.06, "PBEsol": -1.17}], "agreement": {"margin": 0.1, "all methods": {"on_each_member's_sign": {"agree": 3, "disagree": 0}, "on_each_pair's_order": {"agree": 3, "disagree": 0}}, "HSE06 against r²SCAN": {"on_each_member's_sign": {"agree": 3, "disagree": 0}, "on_each_pair's_order": {"agree": 3, "disagree": 0}, "mean_difference": 0.0233, "mean_absolute_difference_as_percent_of_the_mean_size": 2.2, "mean_absolute_difference_in_changes_between_members_as_percent_of_their_mean_size": 2.9}, "PBEsol against r²SCAN": {"on_each_member's_sign": {"agree": 3, "disagree": 0}, "on_each_pair's_order": {"agree": 3, "disagree": 0}, "mean_difference": -0.1, "mean_absolute_difference_as_percent_of_the_mean_size": 7.2, "mean_absolute_difference_in_changes_between_members_as_percent_of_their_mean_size": 4.2}}}, {"quantity": "C 1s binding energy from the clean face's vacuum level, in eV", "methods_and_checks": ["Plane-wave PAW DFT in VASP 6.6.1, as the difference of total energies with and without a core hole, corrected on a surface for the hole's periodic images. Each functional takes the same structure, which r²SCAN+rVV10 in our DFT code relaxed, mostly from a learned potential's proposal. Each element's binding energies are tied to one measured line, so the functionals' agreement on their size shows little, and it's their changes between members that test them. The runs have a frozen core, and on our test molecules r²SCAN's 2p shifts of Al, Si, P and S were on average 6 to 7% larger than all-electron PySCF's, by up to 0.6 eV, and some metals' were off by as large a share or more. A small shift whose initial- and final-state parts nearly cancel can be off by a larger one. A member with unlike atoms of an element gives the sort that its note names. Unless the quantity names an element, that atom can be of another element from one member to the next, as the one that binds comes first. Outside metals each face has its own zero, its vacuum level, so a change of binding energy between faces includes that of their potentials, and spectra wouldn't show it as it stands. Members can differ in their site and coverage, and their own records have the known errors."], "members": [{"member": "bare monoclinic HfO₂(-111)", "note": "1s of C in InMe3, bonded to 3 H and In, and to Hf of the surface; its sort is unchecked against measurements", "r²SCAN": 288.58, "HSE06": 288.63, "PBEsol": 288.68}, {"member": "fluorinated monoclinic HfO₂(-111), with 18.3 F per nm²", "note": "1s of C in InMe3, bonded to 3 H, and to Hf of the surface; its own record has a doubt; its sort is unchecked against measurements", "r²SCAN": 289.97, "HSE06": 290.06, "PBEsol": 289.95}, {"member": "hydroxylated monoclinic HfO₂(-111), with 2.3 terminal OH and 2.3 bridging OH per nm²", "note": "1s of C in InMe3, bonded to 3 H and In, and to Hf of the surface; its sort is unchecked against measurements", "r²SCAN": 288.44, "HSE06": 288.51, "PBEsol": 288.53}], "agreement": {"margin": 0.1, "all methods": {"on_each_member's_sign": {"agree": 3, "disagree": 0}, "on_each_pair's_order": {"agree": 3, "disagree": 0}}, "HSE06 against r²SCAN": {"on_each_member's_sign": {"agree": 3, "disagree": 0}, "on_each_pair's_order": {"agree": 3, "disagree": 0}, "mean_difference": 0.07, "mean_absolute_difference_as_percent_of_the_mean_size": 0.0, "mean_absolute_difference_in_changes_between_members_as_percent_of_their_mean_size": 2.6}, "PBEsol against r²SCAN": {"on_each_member's_sign": {"agree": 3, "disagree": 0}, "on_each_pair's_order": {"agree": 3, "disagree": 0}, "mean_difference": 0.0567, "mean_absolute_difference_as_percent_of_the_mean_size": 0.0, "mean_absolute_difference_in_changes_between_members_as_percent_of_their_mean_size": 7.8}}}, {"quantity": "shift from free InMe3's C bonded to 3 H and In, in eV", "methods_and_checks": ["Plane-wave PAW DFT in VASP 6.6.1, as the difference of total energies with and without a core hole, corrected on a surface for the hole's periodic images. Each functional takes the same structure, which r²SCAN+rVV10 in our DFT code relaxed, mostly from a learned potential's proposal. Each element's binding energies are tied to one measured line, so the functionals' agreement on their size shows little, and it's their changes between members that test them. The runs have a frozen core, and on our test molecules r²SCAN's 2p shifts of Al, Si, P and S were on average 6 to 7% larger than all-electron PySCF's, by up to 0.6 eV, and some metals' were off by as large a share or more. A small shift whose initial- and final-state parts nearly cancel can be off by a larger one. A member with unlike atoms of an element gives the sort that its note names. Unless the quantity names an element, that atom can be of another element from one member to the next, as the one that binds comes first. Outside metals each face has its own zero, its vacuum level, so a change of binding energy between faces includes that of their potentials, and spectra wouldn't show it as it stands. Members can differ in their site and coverage, and their own records have the known errors."], "members": [{"member": "bare monoclinic HfO₂(-111)", "note": "1s of C in InMe3, bonded to 3 H and In, and to Hf of the surface; counted from free InMe3's C bonded to 3 H and In; its sort is unchecked against measurements", "r²SCAN": -0.77, "HSE06": -0.76, "PBEsol": -0.79}, {"member": "fluorinated monoclinic HfO₂(-111), with 18.3 F per nm²", "note": "1s of C in InMe3, bonded to 3 H, and to Hf of the surface; counted from free InMe3's C bonded to 3 H and In; its own record has a doubt; its sort is unchecked against measurements", "r²SCAN": 0.62, "HSE06": 0.68, "PBEsol": 0.48}, {"member": "hydroxylated monoclinic HfO₂(-111), with 2.3 terminal OH and 2.3 bridging OH per nm²", "note": "1s of C in InMe3, bonded to 3 H and In, and to Hf of the surface; counted from free InMe3's C bonded to 3 H and In; its sort is unchecked against measurements", "r²SCAN": -0.9, "HSE06": -0.87, "PBEsol": -0.94}], "agreement": {"margin": 0.1, "all methods": {"on_each_member's_sign": {"agree": 3, "disagree": 0}, "on_each_pair's_order": {"agree": 3, "disagree": 0}}, "HSE06 against r²SCAN": {"on_each_member's_sign": {"agree": 3, "disagree": 0}, "on_each_pair's_order": {"agree": 3, "disagree": 0}, "mean_difference": 0.0333, "mean_absolute_difference_as_percent_of_the_mean_size": 4.4, "mean_absolute_difference_in_changes_between_members_as_percent_of_their_mean_size": 3.3}, "PBEsol against r²SCAN": {"on_each_member's_sign": {"agree": 3, "disagree": 0}, "on_each_pair's_order": {"agree": 3, "disagree": 0}, "mean_difference": -0.0667, "mean_absolute_difference_as_percent_of_the_mean_size": 8.7, "mean_absolute_difference_in_changes_between_members_as_percent_of_their_mean_size": 7.9}}}, {"quantity": "shift from the substrate's own line, of a surface atom that the species has changed, in eV", "methods_and_checks": ["Plane-wave PAW DFT in VASP 6.6.1, as the difference of total energies with and without a core hole, corrected on a surface for the hole's periodic images. Each functional takes the same structure, which r²SCAN+rVV10 in our DFT code relaxed, mostly from a learned potential's proposal. Each element's binding energies are tied to one measured line, so the functionals' agreement on their size shows little, and it's their changes between members that test them. The runs have a frozen core, and on our test molecules r²SCAN's 2p shifts of Al, Si, P and S were on average 6 to 7% larger than all-electron PySCF's, by up to 0.6 eV, and some metals' were off by as large a share or more. A small shift whose initial- and final-state parts nearly cancel can be off by a larger one. A member with unlike atoms of an element gives the sort that its note names. Unless the quantity names an element, that atom can be of another element from one member to the next, as the one that binds comes first. Outside metals each face has its own zero, its vacuum level, so a change of binding energy between faces includes that of their potentials, and spectra wouldn't show it as it stands. Members can differ in their site and coverage, and their own records have the known errors."], "members": [{"member": "bare monoclinic HfO₂(-111)", "note": "4f7/2 of surface Hf bonded to 6 O, and to C of the species; its sort is unchecked against measurements", "r²SCAN": 0.05, "HSE06": 0.07, "PBEsol": 0.04}, {"member": "fluorinated monoclinic HfO₂(-111), with 18.3 F per nm²", "note": "4f7/2 of surface Hf bonded to 3 O and 4 F, and to C of the species; its own record has a doubt; its sort is unchecked against measurements", "r²SCAN": 0.47, "HSE06": 0.45, "PBEsol": 0.49}, {"member": "hydroxylated monoclinic HfO₂(-111), with 2.3 terminal OH and 2.3 bridging OH per nm²", "note": "4f7/2 of surface Hf bonded to 6 O, and to C of the species; its sort is unchecked against measurements", "r²SCAN": -0.04, "HSE06": -0.04, "PBEsol": -0.04}], "agreement": {"margin": 0.1, "all methods": {"on_each_member's_sign": {"agree": 1, "disagree": 0, "too_close_to_tell": 2}, "on_each_pair's_order": {"agree": 2, "disagree": 0, "too_close_to_tell": 1}}, "HSE06 against r²SCAN": {"on_each_member's_sign": {"agree": 1, "disagree": 0, "too_close_to_tell": 2}, "on_each_pair's_order": {"agree": 2, "disagree": 0, "too_close_to_tell": 1}, "mean_difference": 0.0, "mean_absolute_difference_as_percent_of_the_mean_size": 7.1, "mean_absolute_difference_in_changes_between_members_as_percent_of_their_mean_size": 7.8}, "PBEsol against r²SCAN": {"on_each_member's_sign": {"agree": 1, "disagree": 0, "too_close_to_tell": 2}, "on_each_pair's_order": {"agree": 2, "disagree": 0, "too_close_to_tell": 1}, "mean_difference": 0.00333, "mean_absolute_difference_as_percent_of_the_mean_size": 5.4, "mean_absolute_difference_in_changes_between_members_as_percent_of_their_mean_size": 5.9}}}]}